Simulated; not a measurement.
{"formula": "Sc4Zr3TaN8", "space_group": "R-3m", "property": "electric field gradients and quadrupole couplings", "method": {"name": "r²SCAN", "program": "dft", "known_error": "In our tests on 74 crystals, 83 quadrupole couplings of various elements lay typically 10% from the measured ones, and within 25% four times in five, though small ones can be far off."}, "notes": ["The gradients are for atoms at rest. Vzz is the tensor's principal value of largest size. A coupling is the size of eQVzz/h, for the isotope's tabulated quadrupole moment Q (Stone, IAEA, INDC(NDS)-0833, 2021). A site's number counts its element's sites in the structure's order.", "Spin–orbit coupling is left out, which can move the gradients at and beside Ta. In our tests it moved some heavy elements' by next to nothing, and Bi's in Bi₂Se₃ by over half."], "caution": "Some of these results are doubtful; see the notes after them.", "values": {"sites": {"Sc1": {"Vzz_1e21_V_per_m2": 0.18, "asymmetry": 0.0, "Vzz_axis": "along c", "isotope": "45Sc", "quadrupole_coupling_size_MHz": 0.942, "highest_NQR_line_MHz": 0.202}, "Sc2": {"Vzz_1e21_V_per_m2": -0.25, "asymmetry": 0.74, "Vzz_axis": "at 27° to its shortest bond (to N)", "isotope": "45Sc", "quadrupole_coupling_size_MHz": 1.34, "highest_NQR_line_MHz": 0.269}, "Zr": {"Vzz_1e21_V_per_m2": -0.96, "asymmetry": 0.19, "isotope": "91Zr", "quadrupole_coupling_size_MHz": 4.07, "highest_NQR_line_MHz": 1.21}, "Ta": {"Vzz_1e21_V_per_m2": -2.55, "asymmetry": 0.0, "isotope": "181Ta", "quadrupole_coupling_size_MHz": 195, "highest_NQR_line_MHz": 41.9}, "N1": {"Vzz_1e21_V_per_m2": -0.07, "asymmetry": 0.0, "isotope": "14N", "quadrupole_coupling_size_MHz": 0.034, "highest_NQR_line_MHz": 0.025}, "N2": {"Vzz_1e21_V_per_m2": 0.84, "asymmetry": 0.01, "isotope": "14N", "quadrupole_coupling_size_MHz": 0.413, "highest_NQR_line_MHz": 0.31}}}, "structure": {"cell": {"a": 6.369, "c": 15.674}, "sites": [["Sc", "3a", 0, 0, 0], ["Sc", "9e", 0.5, 0, 0], ["Zr", "9d", 0.5, 0, 0.5], ["Ta", "3b", 0, 0, 0.5], ["N", "6c", 0, 0, 0.2505], ["N", "18h", 0.1631, 0.8369, 0.5825]], "relaxed_in": "r²SCAN", "starting_structure": "a calculated one from the Alexandria database"}, "ground_state": {"method": "r²SCAN", "program": "dft", "energy_above_hull_meV_per_atom": 49, "magnetic_order": "none"}, "notes_on_the_results": {"notes": ["At Sc2, a coarser mesh of k-points changes the gradient by 8%.", "At Zr, Ta, N1 and N2, a coarser mesh of k-points may change the gradient by up to a quarter, or by 0.04 × 10²¹ V/m² where it is small."]}, "run_times": {"this_property": ["r²SCAN single point with electric field gradients, 2 runs (16 atoms): 8 s (8×8×8 k-mesh) and 13 s (1,024 k-points) on 16 vCPUs (AMD EPYC)."]}}